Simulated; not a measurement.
{"formula": "Mg2NiIr3Sn4", "space_group": "P-4m2", "property": "Mössbauer parameters", "of": {"nucleus": "193Ir"}, "method": {"name": "r²SCAN", "program": "dft", "known_error": "These runs use's own PAW data, which differ from the ground state's."}, "notes": ["Spin–orbit coupling is left out, which can move the gradients at and beside Ir and Sn. In our tests it moved some heavy elements' by next to nothing, and Bi's in Bi₂Se₃ by over half."], "structure": {"cell": {"a": 4.131, "c": 11.667}, "sites": [["Mg", "2g", 0, 0.5, 0.2665], ["Ni", "1a", 0, 0, 0], ["Ir", "1b", 0.5, 0.5, 0], ["Ir", "2g", 0, 0.5, 0.6449], ["Sn", "1c", 0.5, 0.5, 0.5], ["Sn", "1d", 0, 0, 0.5], ["Sn", "2g", 0, 0.5, 0.8667]], "relaxed_in": "r²SCAN", "starting_structure": "a guess, made by putting other elements into a known structure and scaling its cell"}, "values": {"sites": {"Ir1": {"isomer_shift_mm_per_s": -0.34, "quadrupole_splitting_mm_per_s": 1.83, "Vzz_1e21_V_per_m2": 11.9, "asymmetry": 0, "Vzz_axis": "along c"}, "Ir2": {"isomer_shift_mm_per_s": 0.15, "quadrupole_splitting_mm_per_s": -2.22, "Vzz_1e21_V_per_m2": -14.4, "asymmetry": 0.15, "Vzz_axis": "along c (towards a neighbouring Sn)"}}, "mean_isomer_shift_mm_per_s": -0.02}, "ground_state": {"method": "r²SCAN", "program": "dft", "energy_above_hull_meV_per_atom": 240, "magnetic_order": "none"}, "notes_on_the_results": {"notes": ["The parameters are for atoms at rest. Velocities are for the γ ray of 73 keV. The splitting has the sign of eQVzz, for the ground level's tabulated quadrupole moment Q of +751 mb (Stone, IAEA, INDC(NDS)-0833, 2021). A site's number counts its element's sites in the structure's order.", "By Löwdin's projections in the DFT code, Ir1's d orbitals hold 8.27 electrons, and dxy + dx²−y² − (dxz + dyz)/2 − dz² is −0.09, with z along the axis of Vzz; Ir2's d orbitals hold 8.39 electrons, and dxy + dx²−y² − (dxz + dyz)/2 − dz² is +0.10, with z along the axis of Vzz. These counts move charge from anions to cations, so they compare only between sites with like neighbours, and to about 0.03 electron. A positive imbalance makes Vzz more positive, but uneven p orbitals, which aren't counted, often outweigh it.", "The isomer shift is against Ir metal, from the density at the nucleus by a straight line that is fitted to the measured shifts of 7 sites. So few sites make the known error itself unsure, and five of them are complex ions, which we calculated in salts of our own choice."]}, "run_times": {"this_property": ["r²SCAN single point with electric field gradients (10 atoms, 1,960 k-points): 2.5 min on 4 vCPUs (Intel Xeon).", "r²SCAN single point with electric field gradients on a coarser k-mesh as a check (10 atoms, 968 k-points): 99 s on 4 vCPUs (Intel Xeon).", "r²SCAN single point (10 atoms, 432 k-points): 43 s on 4 vCPUs (AMD EPYC).", "Together these used 20 vCPU-minutes."]}}